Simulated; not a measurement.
{"molecule": "C6F14", "what": "The cross section and rate for the ionisation of perfluorohexane by electrons, with its polarisability, in the gas", "formula": "C6F14", "smiles": "FC(F)(F)C(F)(F)C(F)(F)C(F)(F)C(F)(F)C(F)(F)F", "about": "Each species is calculated as one molecule in vacuum, in its lowest form found. Molecules are chosen to fill series, and some have never been made.", "series": ["The ions of straight perfluoroalkanes, in the gas"], "method": {"structure": "The lowest form found of the neutral, a singlet, from starts that the learned potential OrbMol-v2 proposed. It was relaxed in ωB97X-D3(BJ), in PySCF.", "cross_section": "The binary-encounter-Bethe (BEB) model of Kim and Rudd (Phys. Rev. A 50, 3954), a formula with no fitted constant, on the binding and kinetic energies of Hartree–Fock orbitals from PySCF 2.15.1. Those are in def2-TZVP. The level with the largest share (99%) of the orbital that ωB97X-D3(BJ)'s ion lacks is moved to ωB97M-V's vertical ionisation energy, as is any that lies above that, and the others keep Hartree–Fock's energies, which are often too deep. The rates depend strongly on those levels, so they're rougher than the peak. It's the total over all the ions that a collision gives, but leaves out excitation followed by autoionisation. Orbitals of like energies are listed together.", "on_G₀W₀'s_levels": "The same sum, on ωB97X-D3(BJ)'s orbitals in that basis, with their binding energies from PySCF's G₀W₀ (density-fitted, by analytic continuation), and with no level moved. Each estimates a band of the photoelectron spectrum, without spin–orbit coupling, though beyond about 20 eV a real band often breaks up into satellites. Levels that DFT puts deeper than 40 eV only keep DFT's energies, and are marked so. A level's make-up is Löwdin's, in the free atoms' orbitals.", "dipole_and_polarisability": "ωB97M-V without its VV10 term, in PySCF, with all electrons in x2c-TZVPPall and diffuse functions. The polarisability is the electronic part alone, from the dipole in small static fields."}, "checks_against_measurements": ["On 13 measured peak cross sections of main-group molecules (etchants, CO2 and halides of Si, Ga, Ge and Sn), BEB on Hartree–Fock's levels is off by a mean of 1.54 Å² (20.6%), and it misses the limits that were set beforehand (20% in values, 50% in their differences, and 85% of those with the right sign). Its mean signed error is -9.8%, and its largest is 3.71 Å². Its differences between related molecules are 38% off, and 10 of the 11 that are clearly not zero have the right sign. On those 13, BEB on G₀W₀'s levels is off by 22.7%, and misses the limits too. On 7 more (alcohols, oxides of nitrogen and C2H2), which are too few to judge, the two are off by 12.5% and 20.6%, or 16.1% and 19.5% with a rough value for SiMe4.", "The rates, and the cross sections away from the peak, aren't checked.", "On 240 measured photoelectron bands up to 20 eV, of 50 small closed-shell molecules with no metal (matched in order), G₀W₀ is off by a mean of 0.24 eV (1.6%) and at most 1.0 eV, which passes the limit of 3% that was set beforehand. On 58 measured first bands of closed shells, many with heavy atoms, G₀W₀ is off by a mean of 0.15 eV (1.3%) and at most 0.5 eV, which passes the limit of 3% that was set beforehand. Radicals' aren't checked.", "On 16 measured polarisabilities (of hydrides, halides, three metallocenes and OsO4), ωB97M-V is off by a mean of 0.31 Å³ (3.6%), which passes the limit of 6% that was set beforehand, as do its trends. Its mean signed error is -2.2%, and its largest is 0.93 Å³. Its differences between related molecules are 11% off, and 23 of the 23 that are clearly not zero have the right sign."], "doubts": ["Some of these results are doubtful; see the notes after them."], "vertical_ionisation_energy_eV": {"ωB97M-V": 12.42, "PBE0-D3(BJ)": 11.95, "r²SCAN-D4": 11.26, "B2GP-PLYP-D3(BJ)": 12.42}, "Hartree–Fock_orbitals_[binding_eV,kinetic_eV,electrons]": [[14.7, 74.7, 2, "moved to the ionisation energy"], [16.2, 77.3, 2], [17.3, 79.7, 2], [17.8, 82.5, 4], [18.8, 94.4, 12], [19.2, 91.5, 8], [19.9, 88.4, 10], [20.4, 85.4, 10], [20.9, 82.8, 6], [22.0, 80.3, 4], [22.8, 74.6, 4], [23.3, 73.7, 6], [23.8, 73.1, 6], [24.2, 68.1, 4], [24.5, 65.3, 2], [25.6, 77.9, 2], [26.2, 77.5, 2], [27.5, 70.3, 2], [29.2, 63.7, 2], [30.6, 62.9, 2], [31.4, 63.8, 2], [45.6, 105.1, 16], [47.2, 95.4, 8], [48.3, 89.6, 4], [313.5, 436.4, 12], [717.8, 1013.4, 28]], "BEB_cross_section_Å²": {"15 eV": 0.119, "20 eV": 0.726, "30 eV": 5.85, "50 eV": 13.4, "70 eV": 17.2, "100 eV": 19.4, "200 eV": 18.8, "500 eV": 12.9, "1000 eV": 8.37}, "its_peak": {"eV": 130, "Å²": 19.9}, "BEB_rate_coefficient_for_Maxwellian_electrons_m³_per_s": {"kT = 2 eV": {"value": 2.2e-17, "with_the_methods'_highest_and_lowest_ionisation_energies": [2.2e-17, 3.7e-17]}, "kT = 3 eV": {"value": 3.8e-16, "with_the_methods'_highest_and_lowest_ionisation_energies": [3.8e-16, 4.8e-16]}, "kT = 5 eV": {"value": 5.5e-15, "with_the_methods'_highest_and_lowest_ionisation_energies": [5.5e-15, 6e-15]}, "kT = 10 eV": {"value": 5.8e-14, "with_the_methods'_highest_and_lowest_ionisation_energies": [5.8e-14, 6e-14]}}, "on_G₀W₀'s_levels": {"G₀W₀_levels_[binding_eV,kinetic_eV,electrons,make-up]": [[13.0, 81.9, 2, "58% F 2p, 37% C 2p"], [14.3, 82.5, 2, "70% F 2p, 21% C 2p"], [15.2, 83.8, 2, "78% F 2p"], [15.8, 87.8, 4, "84% F 2p"], [16.2, 96.0, 12, "99% F 2p"], [16.6, 93.5, 6, "99% F 2p"], [17.0, 89.6, 6, "98% F 2p"], [17.4, 88.3, 6, "98% F 2p"], [17.9, 85.0, 12, "98% F 2p"], [18.2, 81.5, 4, "94% F 2p"], [19.9, 82.9, 4, "80% F 2p"], [20.5, 69.3, 4, "66% F 2p, 29% C 2p"], [20.7, 78.0, 4, "75% F 2p"], [21.3, 75.9, 6, "71% F 2p"], [21.7, 70.0, 6, "64% F 2p, 25% C 2p"], [22.0, 65.4, 2, "56% F 2p, 33% C 2p"], [23.0, 81.1, 2, "65% F 2p"], [23.5, 80.6, 2, "60% F 2p"], [24.5, 70.8, 2, "40% F 2p, 25% C 2p"], [25.8, 64.0, 2, "33% C 2p, 26% F 2p"], [26.9, 65.0, 2, "30% C 2s, 29% C 2p"], [27.5, 67.2, 2, "36% C 2s, 22% F 2s"], [39.2, 105.4, 16, "82% F 2s"], [40.5, 88.2, 6, "67% F 2s, 23% C 2s", "DFT's"], [40.8, 95.5, 6, "72% F 2s"], [286.7, 435.8, 12, "99% C 1s", "DFT's"], [675.8, 1012.8, 28, "100% F 1s", "DFT's"]], "BEB_cross_section_Å²": {"15 eV": 0.0988, "20 eV": 2.07, "30 eV": 9.03, "50 eV": 17.8, "70 eV": 21.8, "100 eV": 23.9, "200 eV": 22.5, "500 eV": 15.2, "1000 eV": 9.75}, "its_peak": {"eV": 120, "Å²": 24.2}, "BEB_rate_coefficient_for_Maxwellian_electrons_m³_per_s": {"kT = 2 eV": 3.8e-17, "kT = 3 eV": 7.2e-16, "kT = 5 eV": 9.5e-15, "kT = 10 eV": 8.6e-14}, "agreement": "Its first level, at 12.98 eV, is 4% above ωB97M-V's vertical ionisation energy. Its peak is 22% above that on Hartree–Fock's levels, and its rate at kT = 3 eV is 91% above theirs."}, "in_ωB97M-V": {"dipole_moment_D": 0.06, "mean_polarisability_Å³": 12.8}, "atoms_in_ωB97X-D3(BJ)_Å": "F 0.000 0.000 0.000; C -0.060 0.136 1.328; F -1.004 1.030 1.629; F -0.391 -1.034 1.874; C 1.310 0.644 1.886; F 1.448 1.932 1.524; F 1.259 0.563 3.231; C 2.546 -0.162 1.362; F 2.245 -1.476 1.367; F 2.797 0.225 0.096; C 3.833 0.057 2.229; F 3.917 1.358 2.570; F 3.728 -0.686 3.349; C 5.150 -0.340 1.481; F 5.460 0.633 0.606; F 4.955 -1.495 0.812; C 6.378 -0.542 2.427; F 6.491 0.487 3.272; F 7.485 -0.615 1.684; F 6.259 -1.671 3.126", "notes_on_the_results": {"doubts": ["ωB97M-V probably spreads the hole over the fluorines too widely. For 112 smaller fluorides where r²SCAN is similarly low, its vertical ionisation energy was a median 0.31 eV (2%) below CCSD(T)'s, and mostly 0.1 to 0.5 eV."]}, "run_times": ["ωB97X-D3(BJ) relaxations of a neutral species, with its vibrations, and its single points in four functionals and with spin–orbit coupling, and its ions at that structure, its Hartree–Fock orbitals and its dipole in small fields, in PySCF (20 atoms): 2,451 s on 16 vCPUs (AMD EPYC).", "ωB97X-D3(BJ) single points of a neutral and its cation, with the neutral's Hartree–Fock orbitals and G0W0 levels, in PySCF (20 atoms): 897 s on 32 vCPUs (Intel Xeon)."]}